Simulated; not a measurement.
{"formula": "RbZnTiCl6", "space_group": "C2", "property": "magnetic ground state among collinear orders", "method": {"name": "r²SCAN+U+rVV10 (U = 1.4 eV on Ti)", "program": "dft", "known_error": "On oxides and halides with a U in our tests, it told rightly whether a magnet has a net moment or is an antiferromagnet in 158 of 184, missed measured ordered moments by 0.3 μB on average, and gave an order to 10 of 11 that really have none. Its competing phases and elements may have used any of our builds. Put on one zero, their energies agreed within 0.13 meV per atom in nine of ten, but about one magnetic run in fifty ended in another state."}, "notes": ["The moments are spins alone, and a site's is that within a sphere whose radius is about 0.4 of its atom's shortest bond.", "The crystal's structure is within 0.1 Å of space group P312.", "In our tests on five chlorides and bromides, the gap in r²SCAN with a U was up to 1.5 eV too narrow.", "The nearest spins form triangles, whose three spins can't all be opposed. So a non-collinear order, which this search leaves out, may be lower.", "A U can give moments to a compound with one d electron that really has none, as it does the metal SrVO₃, and VO₂, whose ions really pair.", "With a U, an order of the d orbitals can distort a crystal far more than it really does."], "caution": "Some of these results are doubtful; see the notes after them.", "values": {"magnetic_order": "antiferromagnetic", "kind_of_order_is_decided_in_this_method": false, "net_moment_μB_per_formula_unit": 0.0, "site_moments_μB": {"Ti": [0.83, -0.83]}, "list_of_orders": [{"order": "the ground state's order (spins opposed in 2/3 of the Ti–Ti pairs at 6.36 Å and all at 7.21 Å)", "energy_meV_per_magnetic_atom": -0.4}, {"order": "spins opposed in 2/3 of the Ti–Ti pairs at 6.36 Å and none at 7.21 Å", "energy_meV_per_magnetic_atom": -0.4}, {"order": "spins opposed in none of the Ti–Ti pairs at 6.36 Å and all at 7.21 Å", "energy_meV_per_magnetic_atom": 0.0}, {"order": "parallel spins", "energy_meV_per_magnetic_atom": 0}]}, "structure": {"cell": {"a": 6.366, "b": 10.992, "c": 7.207, "beta": 90.32}, "sites": [["Rb", "2a", 0, 0, 0], ["Zn", "2b", 0, 0.3294, 0.5], ["Ti", "2b", 0, 0.6665, 0.5], ["Cl", "4c", 0.1295, 0.4999, 0.6919], ["Cl", "4c", 0.1829, 0.8135, 0.6927], ["Cl", "4c", 0.1879, 0.186, 0.696]], "relaxed_in": "r²SCAN+U+rVV10 (U = 1.4 eV on Ti)", "starting_structure": "a calculated one from the Alexandria database"}, "ground_state": {"method": "r²SCAN+U+rVV10", "program": "dft", "energy_above_hull_meV_per_atom": 32}, "notes_on_the_results": {"notes": ["By their coarse meshes of k-points, the list's energies can be several meV off.", "The lowest orders that were compared lie within 1 meV per magnetic atom of each other, so in this method the crystal would order only below about 10 K, if at all, unless other pairs of spins couple more strongly.", "The crystal's relaxation began in space group P312 with 9 atoms in the primitive cell, and didn't keep that symmetry.", "The magnetic order is undecided, since the lowest states are too close to rank with confidence. One of them has a net moment of 1.0 μB per formula unit, and the values are for another. Spins are opposed in 2/3 of the Ti–Ti pairs at 6.36 Å and in all at 7.21 Å. The spins form alternating (1 1 −1) layers, 4.4 Å apart. With its spins parallel, the net moment is 1.00 μB per formula unit, which counts the spin outside the spheres too.", "This is the lowest state found from seven collinear starts. The list's distances and energies, per Ti, are from rougher runs with fewer k-points, on the structure relaxed from parallel spins. With the full k-points, and relaxed only where that promised a gain, this state lies 0.4 meV per Ti below parallel spins. Relaxing this order promised next to no gain, so its structure is the one to which the parallel start relaxed. The gap depends on the order: in r²SCAN+U+rVV10 and on the same k-points, another state, with a net moment of 1.0 μB per formula unit, has a gap that is 0.14 eV narrower. The list leaves out the state without moments, which lies at +909.", "The electrons with a U may settle in several states, and this is the lowest that a search found in this cell. The orbitals with a U have less symmetry than the starting structure, and the atoms were free to follow."]}}